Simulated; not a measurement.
{"series": "added F (1/16 for each (1×1) cell), on bare fcc (100) faces of the class: metal", "what_changes": "the material, and with it the slab's cell and thickness", "about": "These values are gathered from the members' own records, and the series may have further members that aren't given here. A pair of members is compared in the methods that have both. The methods disagree on it if two put it in opposite orders, each by more than any stated margin, and it's otherwise too close to tell if one is within that margin. Signs are counted likewise. A percentage is null where the mean size is within the margin. Agreement between methods doesn't show that they're right.", "quantities": [{"quantity": "the mean energy of 1/2 F₂(g) → F(surface), in eV", "methods_and_checks": ["r²SCAN+rVV10, on the lowest structures that a search on learned potentials and DFT's relaxations found. A mean or a change counts from the starting surface. RPBE and rev-vdW-DF2 are single points on the r²SCAN+rVV10 structures and lattice, and of those only rev-vdW-DF2 has dispersion. The cell keeps the untreated lattice, so a modified layer can be strained. Energies have no zero-point, thermal or spin–orbit terms, and none is a barrier. Against measurements, r²SCAN+rVV10 overbound atoms on metals by a mean 12% of their bonds (28% for halogens), where RPBE erred by 5%, and its shifts of levels were off by 38%. Both missed our marks."], "members": [{"member": "bare Ag(100), at 0.8 per nm²", "note": "The added atoms lie on the surface, and break none of its back bonds.", "r²SCAN+rVV10": -3.05, "RPBE": -2.33, "rev-vdW-DF2": -2.66}, {"member": "bare Al(100), at 0.8 per nm²", "note": "The added atoms lie on the surface, and break none of its back bonds.", "r²SCAN+rVV10": -4.39, "RPBE": -3.85, "rev-vdW-DF2": -4.19}, {"member": "bare Au(100), at 0.7 per nm²", "note": "The added atoms lie on the surface, and break none of its back bonds.", "r²SCAN+rVV10": -2.26, "RPBE": -1.61, "rev-vdW-DF2": -1.98}, {"member": "bare Cu(100), at 1.0 per nm²", "note": "The added atoms lie on the surface, and break none of its back bonds.", "r²SCAN+rVV10": -3.31, "RPBE": -2.67, "rev-vdW-DF2": -2.97}, {"member": "bare Ir(100), at 0.9 per nm²", "note": "The added atoms lie on the surface, and break none of its back bonds.", "r²SCAN+rVV10": -2.97, "RPBE": -2.35, "rev-vdW-DF2": -2.69}, {"member": "bare Pd(100), at 0.8 per nm²", "note": "The added atoms lie on the surface, and break none of its back bonds. Its own record lists a doubt.", "r²SCAN+rVV10": -2.7, "RPBE": -2.11, "rev-vdW-DF2": -2.4}, {"member": "bare Rh(100), at 0.9 per nm²", "note": "The added atoms lie on the surface, and break none of its back bonds. Its own record lists a doubt.", "r²SCAN+rVV10": -3.13, "RPBE": -2.5, "rev-vdW-DF2": -2.83}], "agreement": {"margin": 0.03, "all methods": {"on_each_member's_sign": {"agree": 7, "disagree": 0}, "on_each_pair's_order": {"agree": 20, "disagree": 0, "too_close_to_tell": 1}}, "RPBE against r²SCAN+rVV10": {"on_each_member's_sign": {"agree": 7, "disagree": 0}, "on_each_pair's_order": {"agree": 20, "disagree": 0, "too_close_to_tell": 1}, "mean_difference": 0.627, "mean_absolute_difference_as_percent_of_the_mean_size": 20.1, "mean_absolute_difference_in_changes_between_members_as_percent_of_their_mean_size": 8.8}, "rev-vdW-DF2 against r²SCAN+rVV10": {"on_each_member's_sign": {"agree": 7, "disagree": 0}, "on_each_pair's_order": {"agree": 20, "disagree": 0, "too_close_to_tell": 1}, "mean_difference": 0.299, "mean_absolute_difference_as_percent_of_the_mean_size": 9.6, "mean_absolute_difference_in_changes_between_members_as_percent_of_their_mean_size": 9.1}}}, {"quantity": "the change of the work function, in eV", "methods_and_checks": ["r²SCAN+rVV10, on the lowest structures that a search on learned potentials and DFT's relaxations found. A mean or a change counts from the starting surface. RPBE and rev-vdW-DF2 are single points on the r²SCAN+rVV10 structures and lattice, and of those only rev-vdW-DF2 has dispersion. The cell keeps the untreated lattice, so a modified layer can be strained. Energies have no zero-point, thermal or spin–orbit terms, and none is a barrier. Against measurements, r²SCAN+rVV10 overbound atoms on metals by a mean 12% of their bonds (28% for halogens), where RPBE erred by 5%, and its shifts of levels were off by 38%. Both missed our marks."], "members": [{"member": "bare Ag(100), at 0.8 per nm²", "r²SCAN+rVV10": 0.19, "RPBE": 0.19, "rev-vdW-DF2": 0.2}, {"member": "bare Al(100), at 0.8 per nm²", "r²SCAN+rVV10": 0.0, "RPBE": 0.0, "rev-vdW-DF2": 0.01}, {"member": "bare Au(100), at 0.7 per nm²", "r²SCAN+rVV10": 0.29, "RPBE": 0.27, "rev-vdW-DF2": 0.27}, {"member": "bare Cu(100), at 1.0 per nm²", "r²SCAN+rVV10": 0.3, "RPBE": 0.29, "rev-vdW-DF2": 0.3}, {"member": "bare Ir(100), at 0.9 per nm²", "r²SCAN+rVV10": 0.09, "RPBE": 0.09, "rev-vdW-DF2": 0.09}, {"member": "bare Pd(100), at 0.8 per nm²", "note": "Its own record lists a doubt.", "r²SCAN+rVV10": 0.27, "RPBE": 0.25, "rev-vdW-DF2": 0.25}, {"member": "bare Rh(100), at 0.9 per nm²", "note": "Its own record lists a doubt.", "r²SCAN+rVV10": 0.18, "RPBE": 0.17, "rev-vdW-DF2": 0.17}], "agreement": {"margin": 0.03, "all methods": {"on_each_member's_sign": {"agree": 6, "disagree": 0, "too_close_to_tell": 1}, "on_each_pair's_order": {"agree": 17, "disagree": 0, "too_close_to_tell": 4}}, "RPBE against r²SCAN+rVV10": {"on_each_member's_sign": {"agree": 6, "disagree": 0, "too_close_to_tell": 1}, "on_each_pair's_order": {"agree": 17, "disagree": 0, "too_close_to_tell": 4}, "mean_difference": -0.00857, "mean_absolute_difference_as_percent_of_the_mean_size": 4.5, "mean_absolute_difference_in_changes_between_members_as_percent_of_their_mean_size": 7.9}, "rev-vdW-DF2 against r²SCAN+rVV10": {"on_each_member's_sign": {"agree": 6, "disagree": 0, "too_close_to_tell": 1}, "on_each_pair's_order": {"agree": 17, "disagree": 0, "too_close_to_tell": 4}, "mean_difference": -0.00429, "mean_absolute_difference_as_percent_of_the_mean_size": 5.3, "mean_absolute_difference_in_changes_between_members_as_percent_of_their_mean_size": 11.5}}}]}